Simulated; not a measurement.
{"formula": "C2H5KN3O3PS2", "space_group": "P-1", "property": "infrared spectrum", "method": {"name": "r²SCAN+rVV10, from the harmonic vibrations at Γ and the Born charges, with the response to a field in r²SCAN", "program": "dft", "known_error": "In our tests of r²SCAN on 200 measured infrared and Raman lines of 41 crystals, half of the frequencies were within 1.6% and nine in ten within 7%, soft ones worst, but no intensity was compared with a measurement."}, "notes": ["By symmetry, the optical modes are 51Ag, seen in Raman spectra alone; and 48Au, seen in infrared spectra alone.", "Only a few kinds of bond are examined in naming a mode's motion, so it may also stretch others.", "The lines are at their harmonic, transverse frequencies. Stability away from Γ wasn't calculated. Intensities are areas, averaged over directions and for a mole of the formula as it's written. A relative one has the largest as 100, and is null where symmetry forbids the line. Only the main shares of the kinetic energy are given.", "Harmonic stretches of bonds to H lie several per cent above the real ones.", "The remaining notes are on the crystal's structure and ground state.", "The gap in r²SCAN+rVV10 is typically 20 to 30% too narrow, by our tests."], "values": {"infrared_active_lines": 48, "strongest_line_cm-1": 3131, "its_intensity_km_per_mol": 3050, "total_intensity_km_per_mol": 16936, "highest_polar_longitudinal_frequency_cm-1": 3500, "lines": [{"frequency_cm-1": 52, "symmetry": "Ag", "relative_intensity": null, "raman_active": true, "kinetic_energy": "K 49%, S 28%"}, {"frequency_cm-1": 66, "symmetry": "Ag", "relative_intensity": null, "raman_active": true, "kinetic_energy": "S 43%, K 24%"}, {"frequency_cm-1": 67, "symmetry": "Au", "relative_intensity": 0, "raman_active": false, "kinetic_energy": "O 29%, S 23%, K 23%"}, {"frequency_cm-1": 79, "symmetry": "Au", "relative_intensity": 0, "raman_active": false, "kinetic_energy": "K 42%, S 32%"}, {"frequency_cm-1": 81, "symmetry": "Ag", "relative_intensity": null, "raman_active": true, "kinetic_energy": "N 25%, S 21%, O 16%"}, {"frequency_cm-1": 88, "symmetry": "Ag", "relative_intensity": null, "raman_active": true, "kinetic_energy": "K 33%, S 31%, O 17%"}, {"frequency_cm-1": 95, "symmetry": "Ag", "relative_intensity": null, "raman_active": true, "kinetic_energy": "S 50%, K 22%"}, {"frequency_cm-1": 98, "symmetry": "Au", "relative_intensity": 0, "raman_active": false, "kinetic_energy": "K 37%, S 31%, O 16%"}, {"frequency_cm-1": 99, "symmetry": "Au", "relative_intensity": 0, "raman_active": false, "kinetic_energy": "O 38%, S 31%"}, {"frequency_cm-1": 110, "symmetry": "Ag", "relative_intensity": null, "raman_active": true, "kinetic_energy": "O 36%, S 24%, N 17%"}, {"frequency_cm-1": 111, "symmetry": "Au", "relative_intensity": 0, "raman_active": false, "kinetic_energy": "S 42%, K 29%"}, {"frequency_cm-1": 117, "symmetry": "Ag", "relative_intensity": null, "raman_active": true, "kinetic_energy": "S 32%, K 25%"}, {"frequency_cm-1": 125, "symmetry": "Ag", "relative_intensity": null, "raman_active": true, "kinetic_energy": "S 50%, N 15%"}, {"frequency_cm-1": 127, "symmetry": "Au", "relative_intensity": 0, "raman_active": false, "kinetic_energy": "O 41%, S 34%"}, {"frequency_cm-1": 135, "symmetry": "Au", "relative_intensity": 0, "raman_active": false, "kinetic_energy": "O 47%, N 17%"}, {"frequency_cm-1": 139, "symmetry": "Ag", "relative_intensity": null, "raman_active": true, "kinetic_energy": "K 59%, O 19%"}, {"frequency_cm-1": 150, "symmetry": "Ag", "relative_intensity": null, "raman_active": true, "kinetic_energy": "O 52%, N 16%"}, {"frequency_cm-1": 159, "symmetry": "Au", "relative_intensity": 1, "raman_active": false, "kinetic_energy": "K 66%, S 18%"}, {"frequency_cm-1": 168, "symmetry": "Ag", "relative_intensity": null, "raman_active": true, "kinetic_energy": "O 55%, K 19%", "motion": "turns C₂H₃PO₂N₃ groups"}, {"frequency_cm-1": 179, "symmetry": "Au", "relative_intensity": 0, "raman_active": false, "kinetic_energy": "O 60%, S 17%", "motion": "shifts H₂O groups"}, {"frequency_cm-1": 180, "symmetry": "Au", "relative_intensity": 0, "raman_active": false, "kinetic_energy": "O 71%, K 19%", "motion": "shifts H₂O groups"}, {"frequency_cm-1": 183, "symmetry": "Ag", "relative_intensity": null, "raman_active": true, "kinetic_energy": "O 57%"}, {"frequency_cm-1": 191, "symmetry": "Ag", "relative_intensity": null, "raman_active": true, "kinetic_energy": "O 63%, K 15%"}, {"frequency_cm-1": 196, "symmetry": "Ag", "relative_intensity": null, "raman_active": true, "kinetic_energy": "N 44%, O 43%", "motion": "bends C₂H₃PO₂N₃ groups"}, {"frequency_cm-1": 202, "symmetry": "Au", "relative_intensity": 0, "raman_active": false, "kinetic_energy": "N 48%, O 43%", "motion": "bends C₂H₃PO₂N₃ groups"}, {"frequency_cm-1": 212, "symmetry": "Au", "relative_intensity": 1, "raman_active": false, "kinetic_energy": "N 35%, O 30%, S 20%"}, {"frequency_cm-1": 217, "symmetry": "Ag", "relative_intensity": null, "raman_active": true, "kinetic_energy": "S 36%, O 32%, N 16%"}, {"frequency_cm-1": 222, "symmetry": "Ag", "relative_intensity": null, "raman_active": true, "kinetic_energy": "O 45%, N 25%"}, {"frequency_cm-1": 231, "symmetry": "Au", "relative_intensity": 2, "raman_active": false, "kinetic_energy": "S 62%, O 24%"}, {"frequency_cm-1": 241, "symmetry": "Au", "relative_intensity": 0, "raman_active": false, "kinetic_energy": "O 59%", "motion": "shifts H₂O groups"}, {"frequency_cm-1": 261, "symmetry": "Ag", "relative_intensity": null, "raman_active": true, "kinetic_energy": "O 40%, S 34%"}, {"frequency_cm-1": 296, "symmetry": "Au", "relative_intensity": 0, "raman_active": false, "kinetic_energy": "N 48%, S 23%, P 15%"}, {"frequency_cm-1": 299, "symmetry": "Ag", "relative_intensity": null, "raman_active": true, "kinetic_energy": "N 44%, S 24%, P 16%"}, {"frequency_cm-1": 344, "symmetry": "Au", "relative_intensity": 0, "raman_active": false, "kinetic_energy": "S 42%, N 31%"}, {"frequency_cm-1": 347, "symmetry": "Ag", "relative_intensity": null, "raman_active": true, "kinetic_energy": "S 38%, N 34%"}, {"frequency_cm-1": 397, "symmetry": "Au", "relative_intensity": 0, "raman_active": false, "kinetic_energy": "S 42%, N 36%"}, {"frequency_cm-1": 398, "symmetry": "Ag", "relative_intensity": null, "raman_active": true, "kinetic_energy": "N 42%, S 33%", "motion": "bends C₂H₃PO₂N₃ groups"}, {"frequency_cm-1": 415, "symmetry": "Ag", "relative_intensity": null, "raman_active": true, "kinetic_energy": "O 64%, N 15%", "motion": "bends C₂H₃PO₂N₃ groups"}, {"frequency_cm-1": 436, "symmetry": "Au", "relative_intensity": 5, "raman_active": false, "kinetic_energy": "O 65%, N 26%", "motion": "bends C₂H₃PO₂N₃ groups"}, {"frequency_cm-1": 462, "symmetry": "Ag", "relative_intensity": null, "raman_active": true, "kinetic_energy": "O 35%, P 24%, C 19%", "motion": "bends C₂H₃PO₂N₃ groups"}, {"frequency_cm-1": 466, "symmetry": "Au", "relative_intensity": 5, "raman_active": false, "kinetic_energy": "O 36%, P 25%, C 18%", "motion": "bends C₂H₃PO₂N₃ groups"}, {"frequency_cm-1": 532, "symmetry": "Au", "relative_intensity": 4, "raman_active": false, "kinetic_energy": "H 93%", "motion": "turns H₂O groups"}, {"frequency_cm-1": 538, "symmetry": "Ag", "relative_intensity": null, "raman_active": true, "kinetic_energy": "H 89%", "motion": "turns H₂O groups"}, {"frequency_cm-1": 544, "symmetry": "Au", "relative_intensity": 3, "raman_active": false, "kinetic_energy": "S 32%, O 21%, N 19%"}, {"frequency_cm-1": 552, "symmetry": "Ag", "relative_intensity": null, "raman_active": true, "kinetic_energy": "N 28%, O 27%", "motion": "bends C₂H₃PO₂N₃ groups"}, {"frequency_cm-1": 554, "symmetry": "Ag", "relative_intensity": null, "raman_active": true, "kinetic_energy": "O 26%, N 24%, S 18%", "motion": "bends C₂H₃PO₂N₃ groups"}, {"frequency_cm-1": 578, "symmetry": "Au", "relative_intensity": 3, "raman_active": false, "kinetic_energy": "N 35%, O 32%, C 18%", "motion": "bends C₂H₃PO₂N₃ groups"}, {"frequency_cm-1": 587, "symmetry": "Au", "relative_intensity": 4, "raman_active": false, "kinetic_energy": "H 89%", "motion": "turns H₂O groups"}, {"frequency_cm-1": 592, "symmetry": "Ag", "relative_intensity": null, "raman_active": true, "kinetic_energy": "H 93%", "motion": "turns H₂O groups"}, {"frequency_cm-1": 629, "symmetry": "Au", "relative_intensity": 3, "raman_active": false, "kinetic_energy": "H 90%", "motion": "turns H₂O groups"}, {"frequency_cm-1": 638, "symmetry": "Au", "relative_intensity": 12, "raman_active": false, "kinetic_energy": "P 44%, O 20%"}, {"frequency_cm-1": 653, "symmetry": "Ag", "relative_intensity": null, "raman_active": true, "kinetic_energy": "H 55%, P 23%", "motion": "turns H₂O groups"}, {"frequency_cm-1": 658, "symmetry": "Ag", "relative_intensity": null, "raman_active": true, "kinetic_energy": "H 37%, P 28%, O 17%"}, {"frequency_cm-1": 688, "symmetry": "Au", "relative_intensity": 21, "raman_active": false, "kinetic_energy": "P 61%, S 26%", "motion": "stretches P–S"}, {"frequency_cm-1": 693, "symmetry": "Ag", "relative_intensity": null, "raman_active": true, "kinetic_energy": "P 56%, S 21%", "motion": "stretches P–S"}, {"frequency_cm-1": 738, "symmetry": "Au", "relative_intensity": 0, "raman_active": false, "kinetic_energy": "C 73%, H 15%", "motion": "bends C₂H₃PO₂N₃ groups"}, {"frequency_cm-1": 738, "symmetry": "Ag", "relative_intensity": null, "raman_active": true, "kinetic_energy": "C 71%, H 16%", "motion": "bends C₂H₃PO₂N₃ groups"}, {"frequency_cm-1": 748, "symmetry": "Au", "relative_intensity": 3, "raman_active": false, "kinetic_energy": "C 72%, N 17%", "motion": "bends C₂H₃PO₂N₃ groups"}, {"frequency_cm-1": 759, "symmetry": "Ag", "relative_intensity": null, "raman_active": true, "kinetic_energy": "C 70%, N 16%", "motion": "bends C₂H₃PO₂N₃ groups"}, {"frequency_cm-1": 762, "symmetry": "Ag", "relative_intensity": null, "raman_active": true, "kinetic_energy": "H 81%", "motion": "bends C₂H₃PO₂N₃ groups"}, {"frequency_cm-1": 801, "symmetry": "Ag", "relative_intensity": null, "raman_active": true, "kinetic_energy": "H 78%", "motion": "bends C₂H₃PO₂N₃ groups"}, {"frequency_cm-1": 806, "symmetry": "Au", "relative_intensity": 7, "raman_active": false, "kinetic_energy": "H 84%", "motion": "bends C₂H₃PO₂N₃ groups"}, {"frequency_cm-1": 836, "symmetry": "Au", "relative_intensity": 0, "raman_active": false, "kinetic_energy": "H 71%, N 17%", "motion": "bends C₂H₃PO₂N₃ groups"}, {"frequency_cm-1": 843, "symmetry": "Ag", "relative_intensity": null, "raman_active": true, "kinetic_energy": "H 64%, N 26%", "motion": "bends C₂H₃PO₂N₃ groups"}, {"frequency_cm-1": 850, "symmetry": "Au", "relative_intensity": 12, "raman_active": false, "kinetic_energy": "H 78%", "motion": "bends C₂H₃PO₂N₃ groups"}, {"frequency_cm-1": 894, "symmetry": "Ag", "relative_intensity": null, "raman_active": true, "kinetic_energy": "N 67%", "motion": "stretches P–N"}, {"frequency_cm-1": 898, "symmetry": "Au", "relative_intensity": 2, "raman_active": false, "kinetic_energy": "N 62%, H 16%", "motion": "stretches P–N antisymmetrically"}, {"frequency_cm-1": 917, "symmetry": "Ag", "relative_intensity": null, "raman_active": true, "kinetic_energy": "N 46%, H 41%", "motion": "bends C₂H₃PO₂N₃ groups"}, {"frequency_cm-1": 926, "symmetry": "Au", "relative_intensity": 0, "raman_active": false, "kinetic_energy": "N 53%, H 32%", "motion": "bends C₂H₃PO₂N₃ groups"}, {"frequency_cm-1": 993, "symmetry": "Au", "relative_intensity": 7, "raman_active": false, "kinetic_energy": "N 73%, H 16%", "motion": "stretches C–N symmetrically"}, {"frequency_cm-1": 1002, "symmetry": "Ag", "relative_intensity": null, "raman_active": true, "kinetic_energy": "N 72%, H 17%", "motion": "stretches C–N symmetrically"}, {"frequency_cm-1": 1096, "symmetry": "Au", "relative_intensity": 4, "raman_active": false, "kinetic_energy": "N 59%, H 24%", "motion": "stretches C–N"}, {"frequency_cm-1": 1105, "symmetry": "Ag", "relative_intensity": null, "raman_active": true, "kinetic_energy": "N 61%, H 21%", "motion": "stretches C–N"}, {"frequency_cm-1": 1321, "symmetry": "Ag", "relative_intensity": null, "raman_active": true, "kinetic_energy": "C 54%, N 37%", "motion": "stretches C–N antisymmetrically"}, {"frequency_cm-1": 1323, "symmetry": "Au", "relative_intensity": 17, "raman_active": false, "kinetic_energy": "C 56%, N 33%", "motion": "stretches C–N antisymmetrically"}, {"frequency_cm-1": 1425, "symmetry": "Au", "relative_intensity": 2, "raman_active": false, "kinetic_energy": "H 69%", "motion": "bends C₂H₃PO₂N₃ groups"}, {"frequency_cm-1": 1432, "symmetry": "Ag", "relative_intensity": null, "raman_active": true, "kinetic_energy": "H 69%", "motion": "bends C₂H₃PO₂N₃ groups"}, {"frequency_cm-1": 1448, "symmetry": "Au", "relative_intensity": 16, "raman_active": false, "kinetic_energy": "H 60%, N 23%", "motion": "bends C₂H₃PO₂N₃ groups"}, {"frequency_cm-1": 1454, "symmetry": "Ag", "relative_intensity": null, "raman_active": true, "kinetic_energy": "C 42%, N 29%, H 19%", "motion": "stretches C–N"}, {"frequency_cm-1": 1472, "symmetry": "Au", "relative_intensity": 14, "raman_active": false, "kinetic_energy": "C 52%, H 28%, N 17%", "motion": "stretches C–N"}, {"frequency_cm-1": 1478, "symmetry": "Au", "relative_intensity": 11, "raman_active": false, "kinetic_energy": "H 48%, C 24%, N 15%"}, {"frequency_cm-1": 1489, "symmetry": "Ag", "relative_intensity": null, "raman_active": true, "kinetic_energy": "H 42%, C 38%"}, {"frequency_cm-1": 1509, "symmetry": "Ag", "relative_intensity": null, "raman_active": true, "kinetic_energy": "H 66%", "motion": "bends C₂H₃PO₂N₃ groups"}, {"frequency_cm-1": 1626, "symmetry": "Au", "relative_intensity": 4, "raman_active": false, "kinetic_energy": "H 93%", "motion": "bends H₂O groups"}, {"frequency_cm-1": 1626, "symmetry": "Ag", "relative_intensity": null, "raman_active": true, "kinetic_energy": "H 92%", "motion": "bends H₂O groups"}, {"frequency_cm-1": 1671, "symmetry": "Ag", "relative_intensity": null, "raman_active": true, "kinetic_energy": "C 63%, O 23%", "motion": "stretches C–O"}, {"frequency_cm-1": 1698, "symmetry": "Au", "relative_intensity": 46, "raman_active": false, "kinetic_energy": "C 52%, H 23%, O 16%", "motion": "stretches C–O"}, {"frequency_cm-1": 1702, "symmetry": "Ag", "relative_intensity": null, "raman_active": true, "kinetic_energy": "C 45%, H 34%"}, {"frequency_cm-1": 1711, "symmetry": "Au", "relative_intensity": 45, "raman_active": false, "kinetic_energy": "C 65%, O 24%", "motion": "stretches C–O"}, {"frequency_cm-1": 3124, "symmetry": "Ag", "relative_intensity": null, "raman_active": true, "kinetic_energy": "H 92%", "motion": "stretches N–H"}, {"frequency_cm-1": 3131, "symmetry": "Au", "relative_intensity": 100, "raman_active": false, "kinetic_energy": "H 93%", "motion": "stretches N–H"}, {"frequency_cm-1": 3140, "symmetry": "Ag", "relative_intensity": null, "raman_active": true, "kinetic_energy": "H 92%", "motion": "stretches N–H"}, {"frequency_cm-1": 3154, "symmetry": "Au", "relative_intensity": 61, "raman_active": false, "kinetic_energy": "H 92%", "motion": "stretches N–H"}, {"frequency_cm-1": 3210, "symmetry": "Ag", "relative_intensity": null, "raman_active": true, "kinetic_energy": "H 92%", "motion": "stretches N–H"}, {"frequency_cm-1": 3245, "symmetry": "Au", "relative_intensity": 46, "raman_active": false, "kinetic_energy": "H 92%", "motion": "stretches N–H"}, {"frequency_cm-1": 3418, "symmetry": "Au", "relative_intensity": 27, "raman_active": false, "kinetic_energy": "H 95%", "motion": "stretches O–H"}, {"frequency_cm-1": 3420, "symmetry": "Ag", "relative_intensity": null, "raman_active": true, "kinetic_energy": "H 95%", "motion": "stretches O–H"}, {"frequency_cm-1": 3466, "symmetry": "Ag", "relative_intensity": null, "raman_active": true, "kinetic_energy": "H 93%", "motion": "stretches O–H"}, {"frequency_cm-1": 3476, "symmetry": "Au", "relative_intensity": 61, "raman_active": false, "kinetic_energy": "H 93%", "motion": "stretches O–H antisymmetrically"}]}, "structure": {"cell": {"a": 6.591, "b": 6.744, "c": 10.273, "alpha": 89.79, "beta": 75.93, "gamma": 81.79}, "sites": [["K", "2i", 0.1599, 0.3774, 0.2155], ["C", "2i", 0.2089, 0.9686, 0.6238], ["C", "2i", 0.3056, 0.2896, 0.53], ["P", "2i", 0.4112, 0.1792, 0.761], ["O", "2i", 0.114, 0.8267, 0.6131], ["O", "2i", 0.2965, 0.4063, 0.4378], ["O", "2i", 0.4178, 0.6853, 0.8929], ["N", "2i", 0.1831, 0.1377, 0.5499], ["N", "2i", 0.3446, 0.9666, 0.7042], ["N", "2i", 0.4332, 0.3008, 0.614], ["H", "2i", 0.078, 0.1402, 0.4902], ["H", "2i", 0.3385, 0.5715, 0.9058], ["H", "2i", 0.3536, 0.8457, 0.7658], ["H", "2i", 0.3883, 0.7512, 0.9817], ["H", "2i", 0.4664, 0.5924, 0.4065], ["S", "2i", 0.1665, 0.3106, 0.9014], ["S", "2i", 0.3103, 0.8688, 0.1988]], "relaxed_in": "r²SCAN+rVV10", "starting_structure": "a calculated one from the Materials Project"}, "ground_state": {"method": "r²SCAN+rVV10", "program": "dft", "energy_above_hull_meV_per_atom": 96, "magnetic_order": "none"}, "notes_on_the_results": {"notes": ["The Born charges, as means over directions and each element's atoms, are 1.26 for K, 2.00 for C, 2.89 for P, −1.42 for O, −1.51 for N, 0.61 for H and −1.21 for S. A line's dipole needn't follow from the mean Born charges, since their principal values run from 0.45 to 3.24 for C, from 1.55 to 3.63 for P, from −2.83 to −0.54 for O, from −2.77 to −0.48 for N, from 0.13 to 1.48 for H and from −2.02 to −0.58 for S."]}, "run_times": {"this_property": ["r²SCAN+rVV10 finite-difference Γ-point phonons with their ground state (34 atoms, 24 k-points): 11 min on 16 vCPUs (Intel Xeon).", "r²SCAN DFPT permittivity and Born charges with their ground state (34 atoms, 24 k-points, further k-points of its own for the field's response): 30 s on 16 vCPUs (Intel Xeon).", "Together these used 3.1 vCPU-hours."]}}